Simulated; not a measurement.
{"conductor": "Al3Ti (D022)", "space_group": "I4/mmm (139)", "shape": "a free-standing wire along [001]", "atoms_in_the_bare_cut's_repeat": "Al12Ti4", "nominal_diameter_nm_at_r²SCAN's_lattice": 0.61, "series": ["The wires of Al3Ti (D022) along [001]"], "about": "The ballistic conductance counts the channels that are open along the current, with the atoms at rest. It's the most that this perfect periodic structure could pass, with ideal contacts, and isn't a resistivity: a real line conducts far less once it's longer than a mean free path, and roughness can scatter its surface's states most.", "method": "Plane-wave PAW DFT in VASP, in r²SCAN, PBEsol and RPBE, at 450 eV, with the datasets Al and Ti_pv, about 11 Å of vacuum and no dipole correction. The structure is r²SCAN's, and in PBEsol and RPBE it's scaled evenly to that method's own bulk volume, without being relaxed again. The self-consistent run, which gives the work function, has a Gaussian smearing of 0.06 eV, and k-points that span 60 Å or more. In its fixed potential we took the bands and their slopes at 22 k-points in r²SCAN, on a mesh that is 3 times as fine near the Fermi level. Our own script then continued each level linearly across its cell of that mesh, found the chemical potential at 300 K, and averaged the number of open channels over the electrons' energies. The bulk's values are calculated likewise, along the same direction. The nominal diameter and cross-section are those of a cylinder that holds the conductor's atoms at the bulk's mean volume for an atom. The excess energy is at 0 K, over as much of the bulk crystal as its atoms make. 1 fΩ m² is 10⁻¹⁵ Ω m², and one quantum is 77.5 µS.", "structure_found_by": "Of the round cuts of about this diameter through the crystal, we took the one that breaks the fewest bonds for its girth and keeps near the formula, by a count of bonds and not by DFT. It keeps r²SCAN's bulk lattice along its axis, in the shortest repeat. PBEsol relaxed all its atoms, both as cut and from a shaken start with no symmetry. The shaken one ended 1.881 eV lower, and r²SCAN then relaxed that. Longer repeats and other packings weren't searched, so it needn't be the lowest form, and a real wire might reconstruct or break up. r²SCAN's relaxation has 0.1 eV of smearing, and k-points that span 80 Å or more. With those it also tried a start with parallel moments and one with mixed signs. The cell is 0.246 eV lower with moments, so it was relaxed again with them, and the other methods start from those. Each method's final run also started from larger moments, whose state is taken, with no further relaxation, if it's over 3 meV lower. r²SCAN was also searched again with its final run's settings, from parallel and mixed moments, and the lowest settled state is taken if it's over 3 meV lower, in that method alone and with no further relaxation. Another magnetic order may be lower still.", "tests": "Our sums gave free electrons' exact conductance within 1% in one, two and three dimensions, but they can miscount at a node or a small gap, usually upwards, unless the mesh there is very fine. Several metals' bulk conductances are within about 1% of those that a second code, our DFT code, gave by another method, and CoSi's and CuAl2's within 3%. A finer mesh moved most tested bulks' by at most about 1%. In six wires, of Cu, Ru, Mo, NiAl, CoSi and NbAs, a cutoff of 600 eV, 5 Å more vacuum or denser k-points in the self-consistent run moved r²SCAN's conductance by at most 1.3%, its excess energy by 0.2% and its work function by 0.09 eV (2%). Two other settings matter more. ", "lab_check": "The conductance hasn't been checked against measurements. The work functions missed our check, on 24 clean faces of ten elements, in films of 1.5 nm or more, against Derry, Kern and Worth's recommended values (as arXiv:1902.07811 quotes them). On average r²SCAN's were 0.28 eV (5.9%) off, PBEsol's 0.20 eV (4.2%) and RPBE's 0.41 eV (8.7%), mostly too low, where our mark was 5%. Their changes between faces were 38 to 43% off, against a mark of 35%, though about 89% had the right sign.", "doubts": ["Some of these results are doubtful; see the notes after them."], "results": {"r²SCAN": {"ballistic_conductance_along": {"[001]": {"in_quanta_of_2e2_over_h": 1.0, "per_area_of_the_cross_section_per_fOhm_m2": 0.266, "the_bulk's_per_fOhm_m2": 0.5, "over_the_bulk's": 0.532, "quanta_with_the_chemical_potential_shifted_by_eV": {"-0.2": 1.54, "-0.1": 1.14, "+0.1": 0.993, "+0.2": 1.2}, "percent_in_the_up_spin": 50, "conductivity_over_the_bulk's_if_all_states_had_one_lifetime": 0.466}}, "density_of_states_at_the_chemical_potential_per_eV_and_atom_of_the_conductor": 0.178, "the_bulk's_density_of_states": 0.395, "work_function_eV": 4.26, "excess_energy_eV_per_atom": 1.217, "excess_energy_per_nominal_surface_J_m2": 1.9, "moments_in_the_atoms'_spheres_muB": {"least": -1.09, "most": 1.34, "sum": 1.71}}, "PBEsol": {"lengths_scaled_by": 0.999, "ballistic_conductance_along": {"[001]": {"in_quanta_of_2e2_over_h": 1.94, "per_area_of_the_cross_section_per_fOhm_m2": 0.516, "the_bulk's_per_fOhm_m2": 0.501, "over_the_bulk's": 1.03, "quanta_with_the_chemical_potential_shifted_by_eV": {"-0.2": 2.08, "-0.1": 1.77, "+0.1": 2.43, "+0.2": 2.56}, "percent_in_the_up_spin": 45, "conductivity_over_the_bulk's_if_all_states_had_one_lifetime": 0.418}}, "density_of_states_at_the_chemical_potential_per_eV_and_atom_of_the_conductor": 1.21, "the_bulk's_density_of_states": 0.424, "work_function_eV": 4.25, "excess_energy_eV_per_atom": 1.274, "excess_energy_per_nominal_surface_J_m2": 2.0, "moments_in_the_atoms'_spheres_muB": {"least": -0.01, "most": 0.65, "sum": 1.75}}, "RPBE": {"lengths_scaled_by": 1.0133, "ballistic_conductance_along": {"[001]": {"in_quanta_of_2e2_over_h": 1.19, "per_area_of_the_cross_section_per_fOhm_m2": 0.306, "the_bulk's_per_fOhm_m2": 0.489, "over_the_bulk's": 0.626, "quanta_with_the_chemical_potential_shifted_by_eV": {"-0.2": 1.74, "-0.1": 1.37, "+0.1": 1.5, "+0.2": 1.94}, "percent_in_the_up_spin": 45, "conductivity_over_the_bulk's_if_all_states_had_one_lifetime": 0.421}}, "density_of_states_at_the_chemical_potential_per_eV_and_atom_of_the_conductor": 0.534, "the_bulk's_density_of_states": 0.438, "work_function_eV": 4.13, "excess_energy_eV_per_atom": 1.077, "excess_energy_per_nominal_surface_J_m2": 1.64, "moments_in_the_atoms'_spheres_muB": {"least": -0.56, "most": 1.08, "sum": 1.72}}}, "agreement_on_the_conductance_per_area": {"[001]": {"range_across_methods_as_percent_of_their_mean": 69, "it_is": "within 3% of the bulk's in at least one method"}}, "inside_the_wire": {"about": "In r²SCAN. The shares of the conductance along [001] weigh each state by its projections on the atoms' spheres, which favour d orbitals.", "a_bond_joins_atoms_of_the_ideal_cut_within_A": 3.24, "percent_of_the_bulk's_bonds_lost": 44, "mean_change_in_a_bond's_length_percent": 4.7, "widest_distance_across_between_nuclei_A": 5.2, "percent_of_atoms_that_lost_a_bond": 100, "percent_of_the_conductance_on_those": 100}, "structure_in_r²SCAN": {"repeat_A": [[8.5557, 0.0, 0.0]], "currents'_directions": {"[001]": [1.0, 0.0, 0.0]}, "atoms_A": [["Al", 1.85, 4.613, 7.603], ["Al", 6.163, 4.613, 7.601], ["Ti", -0.282, 2.984, 6.667], ["Al", 5.751, 2.001, 7.031], ["Ti", 4.014, 3.75, 6.009], ["Al", 1.454, 4.066, 5.012], ["Al", 6.565, 4.086, 4.999], ["Al", 2.255, 2.013, 7.014], ["Ti", -0.268, 5.808, 6.198], ["Al", 4.007, 5.87, 7.914], ["Ti", 4.003, 3.184, 8.761], ["Al", -0.273, 4.878, 8.954], ["Al", 6.907, 2.615, 9.267], ["Al", 5.363, 6.304, 5.613], ["Al", 1.099, 2.609, 9.257], ["Al", 2.65, 6.297, 5.608]], "their_moments_muB": [-0.01, -0.01, 0.4, 0.02, 0.77, 0.01, 0.01, 0.02, 1.33, 0.1, -1.1, 0.08, 0.03, -0.02, 0.03, -0.02]}, "notes_on_the_results": {"doubts": ["An atom moved by 1.7 Å from the ideal cut, so this has partly rebuilt itself, and may no longer have the named faces or the crystal's packing.", "It has moments in r²SCAN, unlike the bulk in these runs. r²SCAN tends to overestimate a metal's moments, so they may be too large or spurious."]}, "run_times": ["r²SCAN relaxation of a bulk crystal, in VASP, 2 runs (4 atoms): 65 to 144 s each on 16 vCPUs (AMD EPYC).", "r²SCAN bands of a bulk crystal, in VASP (4 atoms): 1,360 s on 32 vCPUs (Intel Xeon).", "PBEsol relaxation of a bulk crystal, in VASP, 2 runs (4 atoms): 24 to 29 s each on 16 vCPUs (AMD EPYC, Intel Xeon).", "PBEsol bands of a bulk crystal, in VASP (4 atoms): 480 s on 32 vCPUs (AMD EPYC).", "RPBE relaxation of a bulk crystal, in VASP, 2 runs (4 atoms): 26 to 50 s each on 16 vCPUs (AMD EPYC).", "RPBE bands of a bulk crystal, in VASP (4 atoms): 1,020 s on 32 vCPUs (AMD EPYC).", "PBEsol relaxation of a wire, in VASP, which ended unfinished, 2 runs (16 atoms): 492 to 535 s each on 32 vCPUs (AMD EPYC).", "PBEsol relaxation of a wire, in VASP, 2 runs (16 atoms): 109 to 185 s each on 32 vCPUs (Intel Xeon).", "r²SCAN relaxation of a wire, in VASP, 2 runs (16 atoms): 433 to 625 s each on 32 vCPUs (AMD EPYC).", "r²SCAN single point of a wire, in VASP, 5 runs (16 atoms): 231 to 1,089 s each on 32 vCPUs (AMD EPYC).", "r²SCAN bands of a wire, in VASP (16 atoms): 753 s on 32 vCPUs (AMD EPYC).", "r²SCAN single point of a bulk crystal, in VASP (4 atoms): 152 s on 16 vCPUs (AMD EPYC).", "PBEsol bands of a wire, in VASP (16 atoms): 462 s on 32 vCPUs (AMD EPYC).", "PBEsol single point of a wire, in VASP (16 atoms): 146 s on 32 vCPUs (AMD EPYC).", "PBEsol single point of a bulk crystal, in VASP (4 atoms): 36 s on 16 vCPUs (Intel Xeon).", "RPBE bands of a wire, in VASP (16 atoms): 555 s on 32 vCPUs (AMD EPYC).", "RPBE single point of a wire, in VASP (16 atoms): 63 s on 32 vCPUs (AMD EPYC).", "RPBE single point of a bulk crystal, in VASP (4 atoms): 35 s on 16 vCPUs (AMD EPYC)."]}